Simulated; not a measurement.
{"formula": "Na6InF12", "space_group": "R-3", "property": "magnetocrystalline anisotropy and orbital moments", "method": {"name": "r²SCAN with spin–orbit coupling, by second variation with a local stand-in for r²SCAN's exchange–correlation kernel in the spins' response", "program": "dft", "known_error": "Our tests hardly cover such a crystal, and so don't give its error."}, "notes": ["Orbital moments are means over a site's atoms, within atomic spheres, in second variation, and positive where parallel to the atom's spin.", "The finest k-mesh has 432 points, with 148 empty bands and a smearing of 0.05 eV.", "The anisotropy is for 0 K, and includes the dipolar energy. We haven't tested the orbital moments against measurements.", "An element's sites are numbered as they come in the structure.", "The remaining notes are on the crystal's structure and ground state.", "Where the moments lie on non-metals, the gap in r²SCAN can be far narrower than a hybrid functional's.", "r²SCAN can choose the wrong magnetic order, or give one to a crystal that really has none."], "caution": "Some of these results are doubtful; see the notes after them.", "values": {"anisotropy_constant_MJ_per_m3": -0.0018, "anisotropy_energy_meV_per_magnetic_atom": -0.0005, "easy_plane_at_right_angles_to": "c", "direction_is_clear_of_the_known_error": false, "spin_magnetisation_T": 0.13, "orbital_moments_μB": {"spins along c": {"F2": 0.003}, "spins along a": {"F2": 0.003}}}, "structure": {"cell": {"a": 9.989, "c": 9.146}, "sites": [["Na", "18f", 0.0572, 0.4725, 0.3221], ["In", "3a", 0, 0, 0], ["F", "18f", 0.0411, 0.1972, 0.8871], ["F", "18f", 0.081, 0.2477, 0.3891]], "relaxed_in": "r²SCAN", "starting_structure": "a calculated one from the Alexandria database"}, "ground_state": {"method": "r²SCAN", "program": "dft", "energy_above_hull_meV_per_atom": 31, "magnetic_order": "ferromagnetic"}, "notes_on_the_results": {"notes": ["These values may be far off, even in sign, since it is an insulator in which F's moment isn't that of a d shell.", "Spin–orbit coupling is added to the collinear state by second variation. In r²SCAN the spin moments within atomic spheres are F2 0.48 μB. Without spin–orbit coupling, and on a rough k-mesh, the gap is about 1.4 eV.", "The spins come out lying in the plane at right angles to c. Along c they cost 0.0005 meV per magnetic atom more, so K = −0.0018 MJ/m³. K is less than semilocal functionals usually miss by in an insulator, so which direction is easier isn't settled.", "In meV per magnetic atom, the energy along a less that along c is made of −0.0002 from spin–orbit coupling in second variation and −0.0002 from the dipolar fields of every atom's moment, an anion's too (without a sample's shape). Half the change in each element's spin–orbit energy is Na +0.0000, In +0.0000, F −0.0003. That splits what two elements cause together equally between them, and would add up to the first part if second order were exact.", "The anisotropy field 2|K|/M would be 0.0333 T, but no field, magnetic hardness or energy product is given as a value, since K's sign isn't settled."]}, "run_times": {"this_property": ["r²SCAN single point with force-theorem magnetic anisotropy, 2 runs (19 atoms, 54 k-points, spin-polarised): 20 s and 44 s (432-point k-mesh for the non-self-consistent bands) on 16 vCPUs.", "pymatgen, Ewald sums of magnetic dipoles: 1 s on 4 vCPUs (AMD EPYC).", "Together these used 17 vCPU-minutes."]}}